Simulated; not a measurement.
{"formula": "KTlSiTe2S", "space_group": "C2/m", "property": "orbital make-up of the electronic states", "method": {"name": "r²SCAN+rVV10, with Löwdin's projections of the states", "program": "our DFT code", "known_error": "In our tests on 61 crystals, our DFT code and VASP agreed within 0.05 eV on a centre and 1 point on a share nine times in ten, but another choice of orbitals often changes a share by 10 to 60% of itself, and typically moves a centre by 0.1 eV, or by 0.3 for an early metal's d and 0.7 for a metal's p."}, "notes": ["Our DFT code projects the states on free atoms' orbitals, made orthogonal by Löwdin's method, and our own script averages over energy, so counts and shares are approximate.", "A shell's centre is the mean energy of the middle 80% of its filled states, over all its element's atoms, and its marks are the means around their 10% and 90% points. Its count includes its share of the bonds, so a formally empty shell has one too.", "Energies are from the valence-band top, and states are counted down to −17 eV. A shell may have gaps between its marks, so its centre is a mean and needn't be a level. Weight in a distant band can pull a mark far out, and the centre too.", "The shares of the highest filled and the lowest empty state are means over any states that are degenerate with them. Those within 0.3 eV can differ, since a flatter band nearby can outweigh that state.", "The rest of the states lies in shells that aren't named, such as most elements' outer s, or in no orbital, as between the atoms. Most metals' empty p shells aren't projected on, so their neighbours' counts and shares take in part of that weight.", "These states are calculated without spin–orbit coupling, which would split Te 5p and Tl 6p.", "The remaining notes are on the crystal's structure and ground state.", "The gap in r²SCAN+rVV10 is typically 20 to 30% too narrow, by our tests."], "values": {"filled_shells": {"K 3p": {"electrons_per_atom": 6.0, "centre_eV": -13.97, "lower_mark_eV": -14.0, "upper_mark_eV": -13.9}, "Tl 6s": {"electrons_per_atom": 1.9, "centre_eV": -4.61, "lower_mark_eV": -6.0, "upper_mark_eV": -0.8}, "Tl 6p": {"electrons_per_atom": 1.1, "centre_eV": null, "lower_mark_eV": null, "upper_mark_eV": -0.8}, "Si 3p": {"electrons_per_atom": 2.3, "centre_eV": null, "lower_mark_eV": null, "upper_mark_eV": -2.4}, "Te 5s": {"electrons_per_atom": 1.8, "centre_eV": -10.38, "lower_mark_eV": -11.6, "upper_mark_eV": -5.9}, "Te 5p": {"electrons_per_atom": 4.5, "centre_eV": -1.7, "lower_mark_eV": -4.7, "upper_mark_eV": -0.5}, "S 3p": {"electrons_per_atom": 4.6, "centre_eV": -3.65, "lower_mark_eV": -7.0, "upper_mark_eV": -1.3}}, "shares_within_0.3_eV_of_the_valence_band_top_percent": {"Te 5p": 73, "Tl 6s": 15, "Tl 6p": 4, "S 3p": 3, "Si 3p": 2, "the rest": 3}, "shares_within_0.3_eV_of_the_conduction_band_bottom_percent": {"Tl 6p": 25, "Te 5p": 22, "S 3p": 10, "Si 3p": 6, "Te 5s": 2, "Tl 6s": 1, "the rest": 33}, "shares_of_the_highest_filled_state_percent": {"Te 5p": 75, "Tl 6s": 17, "S 3p": 2, "Si 3p": 2, "Tl 6p": 1, "the rest": 3}, "shares_of_the_lowest_empty_state_percent": {"Te 5p": 26, "Tl 6p": 25, "Si 3p": 12, "Te 5s": 4, "S 3p": 1, "the rest": 31}}, "structure": {"cell": {"a": 13.699, "b": 6.93, "c": 10.13, "beta": 125.87}, "sites": [["K", "4i", 0.2405, 0, 0.8475], ["Tl", "4i", 0.389, 0, 0.6139], ["Si", "4i", 0.1029, 0, 0.1713], ["Te", "4i", 0.0869, 0, 0.4009], ["Te", "4i", 0.3111, 0, 0.2483], ["S", "4g", 0, 0.2352, 0]], "relaxed_in": "r²SCAN+rVV10", "starting_structure": "a calculated one from the Open Quantum Materials Database"}, "ground_state": {"method": "r²SCAN+rVV10", "program": "our DFT code", "energy_above_hull_meV_per_atom": 10, "magnetic_order": "none"}, "notes_on_the_results": {"notes": ["Part of Tl 6p lies far down, among the s bands, which pull its lower mark down to −11.0 eV, and can pull its centre too, which comes out at −3.10 eV, so neither is given as a value.", "Part of Si 3p lies far down, among the s bands, which pull its lower mark down to −13.1 eV, and can pull its centre too, which comes out at −5.93 eV, so neither is given as a value.", "The highest energy at which K 3p holds most of the states is −13.92 eV, and the next band begins 0.40 eV above that."]}, "run_times": {"this_property": ["Our DFT code, r²SCAN+rVV10 single point with density of states (12 atoms, 5×5×5 k-mesh, 10×10×10 k-mesh for the density of states): 39 s on 16 vCPUs (AMD EPYC)."]}}